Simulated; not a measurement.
{"formula": "Ca3HfZr2N6", "space_group": "C2/m", "property": "Bader charges", "method": {"name": "r²SCAN, with Bader's analysis of the density", "program": "our DFT code", "known_error": "In our tests on over 100 crystals, our DFT code's and VASP's mean charges of an element differed by 0.01 e in the median, and by about 0.3 e at most, in perchlorates, where our DFT code's match a calculation with all the electrons."}, "notes": ["A Bader charge is not an oxidation state: in a salt it's usually smaller, and in an alloy it also counts how the atoms share the space.", "Our own script averages the atoms' charges, and gives any maximum of the density on a bond between two like atoms of a non-metal or metalloid to those atoms.", "The values leave out spin–orbit coupling."], "structure": {"cell": {"a": 14.691, "b": 3.3, "c": 6.767, "beta": 105.31}, "sites": [["Ca", "2a", 0, 0, 0], ["Ca", "4i", 0.3335, 0, 0.6664], ["Hf", "2c", 0, 0, 0.5], ["Zr", "4i", 0.3337, 0, 0.1672], ["N", "4i", 0.1578, 0, 0.6016], ["N", "4i", 0.1744, 0, 0.0638], ["N", "4i", 0.4927, 0, 0.2718]], "relaxed_in": "r²SCAN", "starting_structure": "a calculated one from the Alexandria database"}, "values": {"mean_charges_e": {"Ca": 1.43, "Hf": 2.37, "Zr": 2.32, "N": -1.88}, "mean_basin_volumes_Å3": {"Ca": 11.6, "Hf": 10.8, "Zr": 10.9, "N": 15.1}}, "ground_state": {"method": "r²SCAN", "program": "our DFT code", "energy_above_hull_meV_per_atom": 1, "magnetic_order": "none"}, "notes_on_the_results": {"notes": ["The remaining notes are on the crystal's structure and ground state.", "At its size, the gap in r²SCAN is typically 20 to 40% too narrow, by our tests, and can be under half the real one."]}, "run_times": {"this_property": ["Our DFT code, r²SCAN single point with Bader charges (12 atoms, 288 k-points): 24 s on 4 vCPUs (AMD EPYC)."]}}